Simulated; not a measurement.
{"formula": "Ba2Zn4Ge3Si", "space_group": "P-4m2", "property": "relaxed structure and formation energy", "method": {"name": "r²SCAN", "program": "dft", "known_error": "On alloys and other crystals with few anions or none in our tests, it missed measured formation enthalpies by 0.05 eV per atom and volumes by 1.5% on average. Its competing phases and elements may have used any of our builds. Put on one zero, their energies agreed within 0.13 meV per atom in nine of ten, but about one magnetic run in fifty ended in another state."}, "notes": ["A learned potential took the relaxation's first steps, and DFT finished it. No distortion of lower symmetry was looked for, except any that an order of spins or orbitals brings, so the crystal may be unstable against one.", "The hull is built from a list of measured and predicted phases of these elements, in the same method. Most of those were relaxed by a learned potential and then loosely by DFT, which in a few left the potential's cell as it was.", "The states at the Fermi level are averaged over about 0.1 eV.", "A label such as Zn1 counts that element's sites, in the structure's order.", "Our list of phases has no other structure of this formula, so none was compared."], "values": {"formation_energy_eV_per_atom": -0.398, "energy_above_hull_meV_per_atom": 24, "cohesive_energy_eV_per_atom": 3.03, "band_gap_eV": 0.0, "states_at_fermi_level_per_eV_per_atom": 0.27, "unenhanced_sommerfeld_coefficient_mJ_per_K2_per_mol_of_atoms": 0.64, "density_g_per_cm3": 6.1, "volume_Å3_per_atom": 21.3, "magnetic_order": "none", "dimensions_of_bonding": 3, "is_polar": false, "nearest_neighbours_Å": {"Zn–Ge": 2.59, "Zn–Si": 2.61, "Ba–Ge": 3.4}, "neighbours": {"Ba": "6 Ge (4 at 3.40 and 2 at 3.49 Å), 8 Zn (4 at 3.43 and 4 at 3.47 Å) and 2 Si at 3.49 Å [1 more Ge at 4.04 Å]", "Zn1 and Zn2": "4 Ge at 2.63 Å, 4 Zn at 3.16 Å and 4 Ba at 3.47 Å", "Zn3": "3 Ge (1 at 2.59 and 2 at 2.61 Å), 2 Si at 2.61 Å and 4 Ba at 3.43 Å", "Ge1": "4 Zn at 2.61 Å, 4 Si at 3.16 Å and 4 Ba at 3.49 Å", "Ge2": "5 Zn (1 at 2.59 and 4 at 2.63 Å) and 4 Ba at 3.40 Å [1 more Ba at 4.04 Å]", "Si": "4 Zn at 2.61 Å, 4 Ge at 3.16 Å and 4 Ba at 3.49 Å"}, "lowest_mixture_of_other_formulas": [{"formula": "BaZn2Ge2", "space_group": "I4/mmm", "share_of_atoms": 0.75, "formation_energy_eV_per_atom": -0.446, "structure_is_from": "the Materials Project"}, {"formula": "BaZn2Si2", "space_group": "I4/mmm", "share_of_atoms": 0.25, "formation_energy_eV_per_atom": -0.352, "structure_is_from": "the Materials Project"}], "energy_above_that_mixture_meV_per_atom": 24}, "structure": {"cell": {"a": 4.47, "c": 10.661}, "sites": [["Ba", "2g", 0, 0.5, 0.2484], ["Zn", "1a", 0, 0, 0], ["Zn", "1b", 0.5, 0.5, 0], ["Zn", "2g", 0, 0.5, 0.6264], ["Ge", "1c", 0.5, 0.5, 0.5], ["Ge", "2g", 0, 0.5, 0.8696], ["Si", "1d", 0, 0, 0.5]], "relaxed_in": "r²SCAN", "before_relaxation": {"source": "a calculated one from the Alexandria database", "space_group": "P-4m2", "cell": {"a": 4.487, "c": 10.888}, "sites": [["Ba", "2g", 0, 0.5, 0.249], ["Zn", "1a", 0, 0, 0], ["Zn", "1b", 0.5, 0.5, 0], ["Zn", "2g", 0, 0.5, 0.6271], ["Ge", "1c", 0.5, 0.5, 0.5], ["Ge", "2g", 0, 0.5, 0.8689], ["Si", "1d", 0, 0, 0.5]]}}, "notes_on_the_results": {"notes": ["The formation energy is relative to bcc Ba, hcp Zn, diamond Ge and diamond Si.", "No lower state came from starting with parallel spins.", "Its electrons could fill whole bands, but these overlap the next by at least 1.01 eV."]}, "run_times": {"relaxation_and_ground_state": ["The learned potential PET-MAD, first guess at the structure, which DFT may not use (10 atoms): 19 s on 4 vCPUs (AMD EPYC).", "r²SCAN single point, 5 runs (10 atoms): from 13 s (144 k-points, light settings) to 20 s (144 k-points, spin-polarised, light settings) on 4 vCPUs (AMD EPYC), summing to 85 s.", "r²SCAN relaxation (10 atoms, 196 k-points, 4 steps): 11 s on 16 vCPUs (AMD EPYC).", "r²SCAN single point with band energies (10 atoms, 200 k-points, bands at 121 k-points): 13 s on 16 vCPUs (AMD EPYC).", "Together these used 13 vCPU-minutes."]}}